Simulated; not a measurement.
{"formula": "BN2H7", "space_group": "Pbcn", "property": "electric field gradients and quadrupole couplings", "method": {"name": "r²SCAN+rVV10", "program": "dft", "known_error": "In our tests on 74 crystals, 83 quadrupole couplings of various elements lay typically 10% from the measured ones, and within 25% four times in five, though small ones can be far off."}, "notes": ["The gradients are for atoms at rest. Vzz is the tensor's principal value of largest size. A coupling is the size of eQVzz/h, for the isotope's tabulated quadrupole moment Q (Stone, IAEA, INDC(NDS)-0833, 2021). A site's number counts its element's sites in the structure's order.", "Our tests had no ²H, and no ¹⁴N in a molecule. Where water or a CH₃, NH₃ or NH₄ group turns, a measured coupling is an average, and can be far smaller.", "The remaining notes are on the crystal's structure and ground state.", "In a crystal of molecules, the gap in r²SCAN+rVV10 was typically 35 to 45% narrower than by G₀W₀ in our tests."], "caution": "Some of these results are doubtful; see the notes after them.", "values": {"sites": {"B": {"Vzz_1e21_V_per_m2": 1.49, "asymmetry": 0.21, "Vzz_axis": "towards a neighbouring N", "isotope": "11B", "quadrupole_coupling_size_MHz": 1.46, "highest_NQR_line_MHz": 0.736}, "N1": {"Vzz_1e21_V_per_m2": 7.33, "asymmetry": 0.54, "isotope": "14N", "quadrupole_coupling_size_MHz": 3.62, "highest_NQR_line_MHz": 3.2}, "N2": {"Vzz_1e21_V_per_m2": -10.8, "asymmetry": 0.86, "isotope": "14N", "quadrupole_coupling_size_MHz": 5.34, "highest_NQR_line_MHz": 5.16}, "H1": {"Vzz_1e21_V_per_m2": 1.85, "asymmetry": 0.06, "isotope": "2H", "quadrupole_coupling_size_MHz": 0.128, "highest_NQR_line_MHz": 0.098}, "H2": {"Vzz_1e21_V_per_m2": 3.12, "asymmetry": 0.1, "isotope": "2H", "quadrupole_coupling_size_MHz": 0.215, "highest_NQR_line_MHz": 0.167}, "H3": {"Vzz_1e21_V_per_m2": 1.79, "asymmetry": 0.05, "isotope": "2H", "quadrupole_coupling_size_MHz": 0.123, "highest_NQR_line_MHz": 0.094}, "H4": {"Vzz_1e21_V_per_m2": 3.4, "asymmetry": 0.16, "isotope": "2H", "quadrupole_coupling_size_MHz": 0.235, "highest_NQR_line_MHz": 0.185}, "H5": {"Vzz_1e21_V_per_m2": 3.36, "asymmetry": 0.15, "isotope": "2H", "quadrupole_coupling_size_MHz": 0.232, "highest_NQR_line_MHz": 0.183}, "H6": {"Vzz_1e21_V_per_m2": 1.87, "asymmetry": 0.07, "isotope": "2H", "quadrupole_coupling_size_MHz": 0.129, "highest_NQR_line_MHz": 0.099}, "H7": {"Vzz_1e21_V_per_m2": 2.38, "asymmetry": 0.11, "isotope": "2H", "quadrupole_coupling_size_MHz": 0.164, "highest_NQR_line_MHz": 0.128}}}, "structure": {"cell": {"a": 12.808, "b": 4.861, "c": 9.343}, "sites": [["B", "8d", 0.108, 0.1253, 0.1013], ["N", "8d", 0.1379, 0.1169, 0.9372], ["N", "8d", 0.1562, 0.3883, 0.8792], ["H", "8d", 0.035, 0.2848, 0.114], ["H", "8d", 0.0802, 0.0206, 0.88], ["H", "8d", 0.0824, 0.1084, 0.6338], ["H", "8d", 0.0928, 0.5031, 0.9075], ["H", "8d", 0.155, 0.3729, 0.7703], ["H", "8d", 0.1833, 0.204, 0.1683], ["H", "8d", 0.2077, 0.011, 0.9218]], "relaxed_in": "r²SCAN+rVV10", "starting_structure": "a measured one from the Crystallography Open Database"}, "ground_state": {"method": "r²SCAN+rVV10", "program": "dft", "energy_above_hull_meV_per_atom": 247, "magnetic_order": "none"}, "notes_on_the_results": {"notes": ["By Löwdin's projections, B's p orbital along the axis of Vzz holds 0.61 electrons, and the two across it 0.97 each on average. These counts move charge from anions to cations, so they compare only between sites with like neighbours, and to about 0.03 electron. In our tests such counts followed large changes of a gradient, but not always those of about 10%.", "Where the asymmetry is near 1, Vzz's sign and axis say little.", "The remaining notes are on the crystal's structure and ground state.", "Its volume ends 7% smaller than in the measured structure from which it began. The calculation leaves out thermal and zero-point expansion."]}, "run_times": {"this_property": ["r²SCAN+rVV10 single point with electric field gradients (80 atoms, 72 k-points): 15 s on 16 vCPUs (Intel Xeon).", "r²SCAN+rVV10 single point (80 atoms, 72 k-points): 38 s on 16 vCPUs (Intel Xeon).", "Together these used 14 vCPU-minutes."]}}